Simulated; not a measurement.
{"material": "amorphous Zn₆₄Sn₂₉Ga₇ oxide", "nominal_atomic_percent": {"Ga": 3.01, "O": 56.99, "Sn": 12.47, "Zn": 27.53}, "how_its_cells_were_made": "The learned potential PET-MAD-S 1.6 cooled 6 melts of about 100 atoms (starting temperature 3200 to 3700 K) at 69 to 82 K/ps, with its pressure corrected to DFT's, to 45% of their starting temperature, and then to 300 K in a few ps. VASP, in r²SCAN+rVV10 without spin, then relaxed each glass's atoms and volume at 0 K. Springs kept the hot anions from pairing. So fast a quench leaves more disorder than a real glass has, and the composition may really crystallise or unmix.", "cell": "Number 5 of 6. One cell's values scatter about the glass's.", "atoms_in_the_cell": {"Ga": 4, "O": 57, "Sn": 12, "Zn": 27}, "structure": {"method": "A learned potential's quench, last relaxed in r²SCAN+rVV10 by our DFT code.", "cubic_cell_side_angstrom": 10.753, "positions_angstrom": {"Ga": [[7.55, 1.8, 10.74], [2.35, 10.68, 8.14], [2.73, 7.26, 9.94], [5.65, 7.26, 9.04]], "O": [[10.13, 4.26, 9.63], [6.05, 6.89, 0.08], [6.36, 5.63, 8.56], [7.87, 6.39, 3.34], [5.67, 8.48, 6.05], [4.67, 1.33, 4.08], [3.36, 0.71, 9.53], [7.53, 3.34, 9.64], [8.53, 4.23, 1.24], [6.91, 3.04, 6.74], [1.33, 2.32, 0.0], [2.67, 10.27, 3.95], [9.38, 1.58, 10.69], [10.47, 0.42, 4.86], [6.1, 3.45, 3.82], [0.47, 8.46, 4.27], [6.79, 0.73, 9.46], [4.4, 10.04, 0.96], [0.15, 2.5, 2.45], [3.32, 4.79, 0.02], [5.8, 9.4, 3.25], [0.47, 10.71, 8.16], [2.43, 3.72, 8.55], [2.26, 9.03, 9.47], [10.57, 5.86, 4.52], [4.93, 3.14, 9.33], [8.66, 6.52, 10.05], [2.3, 1.45, 6.72], [8.22, 10.36, 7.17], [1.09, 3.39, 4.87], [10.04, 2.63, 6.92], [6.79, 1.45, 1.65], [2.84, 6.99, 5.58], [3.88, 6.74, 8.54], [3.64, 2.09, 1.4], [0.88, 5.01, 6.91], [10.46, 7.69, 7.32], [5.36, 0.81, 6.68], [3.53, 7.38, 0.86], [7.17, 9.22, 1.06], [5.58, 9.03, 8.81], [0.56, 4.92, 1.48], [3.18, 4.88, 3.25], [5.15, 6.95, 2.85], [9.9, 7.72, 1.66], [9.37, 10.72, 2.44], [1.25, 10.57, 1.54], [4.03, 4.18, 6.37], [2.97, 9.64, 6.75], [8.24, 8.69, 4.32], [8.76, 5.11, 7.0], [5.99, 4.58, 1.41], [5.95, 5.88, 5.25], [8.86, 3.51, 4.22], [9.75, 9.44, 10.06], [1.01, 6.69, 9.74], [7.65, 0.79, 4.39]], "Sn": [[7.44, 10.51, 2.65], [10.41, 3.3, 0.62], [10.08, 4.23, 5.68], [3.2, 2.77, 10.23], [7.23, 5.12, 10.5], [9.69, 7.4, 3.57], [6.24, 1.95, 5.22], [6.42, 7.63, 4.42], [4.12, 5.52, 1.64], [2.21, 3.44, 6.55], [7.57, 4.46, 2.98], [5.37, 8.33, 1.4]], "Zn": [[6.82, 4.97, 6.67], [3.97, 7.99, 6.91], [6.37, 9.91, 7.2], [4.05, 5.48, 4.9], [8.94, 10.16, 5.47], [2.54, 10.18, 0.24], [6.0, 2.06, 8.19], [9.36, 6.48, 8.23], [1.8, 1.69, 1.88], [8.97, 3.37, 8.31], [0.66, 10.22, 3.41], [3.61, 0.41, 5.59], [10.63, 6.37, 0.52], [8.59, 8.24, 0.26], [1.23, 4.39, 3.19], [0.38, 8.7, 8.79], [9.62, 1.71, 3.68], [5.16, 10.61, 9.92], [0.99, 4.94, 8.9], [4.33, 4.72, 8.32], [2.41, 8.63, 4.77], [0.9, 6.85, 6.07], [10.25, 10.71, 0.69], [5.19, 2.5, 2.38], [4.15, 10.69, 2.83], [9.2, 10.67, 8.7], [0.3, 1.03, 6.55]]}}, "density": {"method": "The volume that VASP's r²SCAN+rVV10 gave after the learned potential's quench.", "known_error": "It was 4% from the measured density (root mean square) in 45 oxide glasses and dense films.", "g_per_cm3": 5.85}, "thermal_conductivity": {"method": "Calculated by the harmonic theory of Allen and Feldman, in r²SCAN+rVV10 without spin, by our plane-wave PAW DFT code. That relaxed the cell's atoms again at its volume, to 0.003 eV/Å, and found its force constants by perturbation theory, at 500 eV and Γ. They were interpolated to 4×4×4 wavevectors, with the long-ranged forces of the Born charges. A mode's diffusivity sums its couplings to the others by the heat flux, and we gave that sum's delta function a Gaussian's standard deviation of 0.96 meV, which is four spacings of the lower half of the modes. The modes have Bose–Einstein statistics, and the structure is frozen at every temperature. Anharmonicity, the long free paths of sound waves, any electrons' heat and a film's interfaces are left out.", "known_error": "It usually reads low, and it failed its check on films. For about 55 bulk oxide glasses at room temperature, it gave a median 0.8 of the measured value, and 0.65 to 1.1 for eight in ten. About a quarter of those were measured as diffusivities, which we multiplied by our own heat capacities. For 19 oxide and nitride films the median was 0.8 too, but that range was 0.5 to 1.6, and it predicted the changes between one laboratory's films no better than assuming none. In–Zn and In–Ga–Zn oxides read 0.45 to 0.75, and no oxide of Hf or Zr could be checked. Other temperatures are nearly unchecked, and the cold values can be much lower still, as Si₃N₄'s was at 100 K.", "at_300_k_w_per_m_k": 0.788, "along_x_y_and_z_at_300_k_w_per_m_k": [0.762, 0.786, 0.816], "by_temperature_w_per_m_k": {"100 K": 0.47, "150 K": 0.601, "200 K": 0.687, "250 K": 0.747, "300 K": 0.788, "400 K": 0.838, "500 K": 0.865, "600 K": 0.882}}, "dielectric_response": {"method": "Perturbation theory in r²SCAN+rVV10 by our DFT code, on a shifted 2×2×2 mesh, with the ions' part from the harmonic modes at Γ. One soft mode can dominate that part in a cell.", "known_error": "These weren't themselves checked against measurements. In 356 oxide cells both constants were a median 2% above those of a method in VASP, whose static constant erred by about 25% against measured oxides. That one was 1.6 to 1.8 times too high for five of nine films with much La or Zr, and only 0.4 to 0.6 of the four highest measured constants, those of Nb₂O₅, SrTa₂O₆, LaLuO₃ and a bismuth borate.", "electronic_dielectric_constant": 4.17, "static_dielectric_constant": 17.2, "mean_born_charges_e": {"Ga": 2.88, "O": -2.04, "Sn": 3.91, "Zn": 2.15}}, "run_times": ["r²SCAN+rVV10 relaxation, perturbation theory with a field and Allen–Feldman sums in our DFT code (100 atoms): 667 s on 16 vCPUs (AMD EPYC)."]}